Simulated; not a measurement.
{"formula": "Cs4VS4", "space_group": "P4_2/nmc", "property": "refractive index and optical absorption", "method": {"name": "r²SCAN+rVV10 by independent particles, moved to HSE06's gap, without excitons, local fields, phonons or spin–orbit coupling", "program": "dft", "known_error": "We have no test on magnets, and in our tests on 54 other crystals with direct gaps over 1.2 eV, it missed the refractive index measured below the gap by 3% on average."}, "notes": ["HSE06 can open a false gap in a magnetic chalcogenide, pnictide or intermetallic compound of V, Cr, Fe, Co or Ni that is really a metal, or make a real gap far too wide: in one of our tests three times the measured one.", "The onsets share the error of HSE06's gap. In our tests on 44 magnetic insulators of 3d metals, HSE06 missed the measured gap, mostly an edge of absorption, by 0.7 eV on average, and was usually too wide.", "The remaining notes are on the crystal's structure and ground state.", "Without a U, the gap in r²SCAN+rVV10 of a compound with moments on an open d shell can be several times too narrow.", "r²SCAN+rVV10 can choose the wrong magnetic order, or give one to a crystal that really has none."], "caution": "Some of these results are doubtful; see the notes after them.", "values": {"refractive_index_at_long_wavelengths": 1.94, "electronic_permittivity": 3.76, "refractive_index_at_589_nm": 2.06, "refractive_index_at_589_nm_by_polarisation": {"across c": 2.1, "along c": 1.98}, "birefringence_at_long_wavelengths": 0.015, "birefringence_at_589_nm": 0.121, "abbe_number": null, "onset_of_direct_absorption_at_1_per_μm_eV": 2.06, "onset_above_band_gap_eV": 0.17, "onset_of_direct_absorption_at_10_per_μm_eV": 3.61, "direct_absorption_at_589_nm_per_μm": 8.5, "efficiency_of_an_ideal_solar_cell_0.5_μm_thick_by_direct_absorption_percent": 8.1}, "structure": {"origin_choice": 2, "cell": {"a": 9.471, "c": 7.192}, "sites": [["Cs", "8g", 0.25, 0.0321, 0.606], ["V", "2a", 0.75, 0.25, 0.75], ["S", "8g", 0.25, 0.5524, 0.0823]], "relaxed_in": "r²SCAN+rVV10", "starting_structure": "a calculated one from the Alexandria database"}, "ground_state": {"method": "r²SCAN+rVV10", "program": "dft", "energy_above_hull_meV_per_atom": 0, "magnetic_order": "ferromagnetic", "kind_of_order_is_decided_in_this_method": false}, "notes_on_the_results": {"notes": ["Every transition is moved up by 1.58 eV, which makes the least direct gap 2.06 eV, as in HSE06. The band gap in HSE06 is 1.89 eV, and without phonons nothing is absorbed between the two.", "The transition across r²SCAN+rVV10's least direct gap, at Γ, is forbidden or nearly so: its Kane energy 2|p|²/m is under 0.01 eV. The first transition at that point whose mean Kane energy is 1 eV or more lies 2.68 eV higher.", "Up to 9 eV, the mean ε₂, smoothed by 0.1 eV, has 8 peaks, of which the lowest in energy and the most prominent are 0.62 at 2.1 eV, 1.6 at 3.7 eV, 3.6 at 4.7 eV and 4.9 at 7.0 eV.", "Light of 589 nm lies above the direct gap, so the index there is the real part of a complex one, which we haven't tested and which can change fast with the wavelength. The mean index rises by 0.0113 from 656 to 486 nm, for an Abbe number of 90.6, which doesn't count, since the crystal absorbs at or near those wavelengths.", "The mean indices, the absorption, its onsets and the efficiency are from n and k averaged over the three principal polarisations, whose permittivities are the eigenvalues of the complex tensor. The electronic permittivity is the mean of those eigenvalues in the static limit, and so needn't be the mean index squared. At 589 nm the three polarisations have indices of 1.98, 2.10 and 2.10, and coefficients 4πk/λ of 8.3, 8.7 and 8.7 per μm. Where the polarisations differ much, a real film or powder can be far from their mean, depending on its grains' size and orientation.", "Sunlight (AM1.5G) offers 17.2 mA/cm² above the band gap of 1.89 eV, of which a film 500 nm thick on a mirror, with no reflection at its front, absorbs 5.6 by direct transitions. With only the radiative loss of a perfect absorber with that gap, a film's efficiency would be 8.1%. That is as uncertain as the absorption near the edge.", "The shift exceeds the gap that it corrects, so the strength of the absorption near the edge is uncertain. Where that absorption is strong, the index is uncertain too, even at long wavelengths. In a magnet one shift for all transitions is crude, and those within an ion's own shell, which colour many such crystals, are missing.", "The remaining notes are on the crystal's structure and ground state.", "The magnetic order is undecided, since the lowest states are too close to rank with confidence. The spins lie 7.2 Å or more apart and hardly couple, so they would be paramagnetic at all but the lowest temperatures.", "The gap depends on the order: in r²SCAN+rVV10 and on the same k-points, another state, with opposed spins and no net moment, has a gap that is 0.16 eV wider."]}, "run_times": {"this_property": ["HSE06 single point with band energies (18 atoms, 3×3×3 k-mesh, bands at 6 k-points, spin-polarised): 2.8 min on 16 vCPUs (Intel Xeon).", "r²SCAN+rVV10 single point with independent-particle optics (18 atoms, 64 k-points, 194 bands, k·p interpolation between the k-points, spin-polarised): 1.7 min on 16 vCPUs (Intel Xeon).", "r²SCAN+rVV10 single point with independent-particle optics (18 atoms, 64 k-points, 1 k-point for the optics, 35 empty bands, spin-polarised): 75 s on 16 vCPUs (Intel Xeon).", "Together these used 91 vCPU-minutes."]}}